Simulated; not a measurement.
{"formula": "SrCa2ZnO4", "space_group": "Cmcm", "property": "elastic stiffness", "method": {"name": "r²SCAN, from the stresses under strains of about 1% with the atoms relaxed, at 0 K", "program": "dft", "known_error": "In our tests of r²SCAN on semiconductors and insulators without moments, the bulk modulus was typically 6% from the measured one (167 crystals), and the shear modulus 4%, mostly too high (57)."}, "notes": ["The constants are the independent ones, in Voigt's notation, with x along a and y in the plane of a and b.", "The first three moduli are a polycrystal's, as Hill's means of Reuss's and Voigt's bounds, and they give the sound speeds and the Debye temperature. The hydrostatic bulk modulus is a single crystal's, in the limit of zero pressure. The minimum conductivity is Cahill's estimate of what vibrations alone would carry in the same solid fully disordered, at high temperature, and isn't the crystal's.", "An elastically stable crystal can still have unstable vibrations.", "The remaining notes are on the crystal's structure and ground state.", "The gap in r²SCAN is typically 20 to 30% too narrow, by our tests."], "structure": {"cell": {"a": 3.381, "b": 11.418, "c": 11.669}, "sites": [["Sr", "4c", 0, 0.1123, 0.25], ["Ca", "8f", 0, 0.3701, 0.0433], ["Zn", "4c", 0, 0.8446, 0.25], ["O", "4a", 0, 0, 0], ["O", "4c", 0, 0.4393, 0.25], ["O", "8f", 0, 0.2638, 0.6225]], "relaxed_in": "r²SCAN", "starting_structure": "a calculated one from the Alexandria database"}, "values": {"bulk_modulus_GPa": 107, "shear_modulus_GPa": 59.2, "young_modulus_GPa": 150, "poisson_ratio": 0.27, "elastically_stable": true, "elastic_constants_GPa": {"C11": 221, "C12": 66.3, "C13": 56.2, "C22": 214, "C23": 54.4, "C33": 181, "C44": 33.5, "C55": 62.0, "C66": 67.5}, "density_g_per_cm3": 4.38, "hydrostatic_bulk_modulus_GPa": 107, "bulk_modulus_bounds_GPa": [107, 108], "shear_modulus_bounds_GPa": [56.6, 61.9], "universal_anisotropy_index": 0.48, "bulk_over_shear_modulus": 1.81, "young_moduli_along_x_y_z_GPa": [191, 186, 159], "linear_compressibilities_along_x_y_z_per_TPa": [2.7, 2.86, 3.83], "longitudinal_sound_speed_km_per_s": 6.52, "transverse_sound_speed_km_per_s": 3.68, "mean_sound_speed_km_per_s": 4.09, "debye_temperature_K": 504, "minimum_lattice_thermal_conductivity_W_per_m_K": 1.3}, "ground_state": {"method": "r²SCAN", "program": "dft", "energy_above_hull_meV_per_atom": 38, "magnetic_order": "none"}, "run_times": {"this_property": ["r²SCAN relaxation in a fixed cell for the elastic constants, 7 runs (16 atoms, 80 k-points): from 4 s (1 step) to 16 s (5 steps) on 16 vCPUs (AMD EPYC), summing to 80 s."]}}